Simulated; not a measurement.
{"formula": "YZr2Ir2In3", "space_group": "Amm2", "property": "plasma frequency and Fermi velocity", "method": {"name": "r²SCAN", "program": "The DFT code and BoltzTraP2 26.3.1", "known_error": "In our tests on 28 metals, its plasma frequencies missed the measured ones by 13% in the median and were mostly too high, most of all in the magnets Fe and FeSn, at 1.7 and 2.6 times the measured."}, "notes": ["BoltzTraP2 interpolated the bands from 1426 irreducible k-points. The sums over the Fermi surface are at 300 K, without spin–orbit coupling. The plasma frequency is Drude's, unscreened. All electrons are taken to have one mean free path λ, which isn't calculated. Correlations that make electrons heavier are left out."], "structure": {"cell": {"a": 3.391, "b": 13.227, "c": 7.499}, "sites": [["Y", "2a", 0, 0, 0], ["Zr", "4d", 0, 0.2131, 0.3677], ["Ir", "4e", 0.5, 0.1732, 0.0836], ["In", "2b", 0.5, 0, 0.3515], ["In", "4e", 0.5, 0.1178, 0.6935]], "relaxed_in": "r²SCAN", "starting_structure": "a calculated one from the Open Quantum Materials Database"}, "values": {"plasma_frequency_eV": 3.5, "rms_fermi_velocity_1e5_m_per_s": 4.09, "resistivity_times_mean_free_path_1e-16_ohm_m2": 18.0, "lowest_plasma_frequency_eV": 2.64, "highest_plasma_frequency_eV": 4.47, "resistivity_times_mean_free_path_along_best_axis_1e-16_ohm_m2": 12.4, "resistivity_times_mean_free_path_along_worst_axis_1e-16_ohm_m2": 26.1}, "ground_state": {"method": "r²SCAN", "program": "dft", "energy_above_hull_meV_per_atom": 39, "magnetic_order": "none"}, "notes_on_the_results": {"notes": ["The plasma frequency is 4.47 eV along a, 3.14 along c and 2.64 along b, with a root mean square of 3.50. On their own k-mesh, these sums have 0.59 states per eV and atom at the Fermi level.", "The resistivity times λ is 12.4 × 10⁻¹⁶ Ω m² along a, 21.1 along c and 26.1 along b, with a harmonic mean of 18.0."]}, "run_times": {"this_property": ["r²SCAN single point with band energies (8 atoms, 288 k-points, bands at 84 k-points): 31 s on 4 vCPUs (AMD EPYC).", "r²SCAN single point with band energies, 6 runs (8 atoms, 288 k-points): from 17 s (bands at 215 k-points) to 46 s (bands at 1,426 k-points) on 16 vCPUs (AMD EPYC), summing to 2.5 min.", "BoltzTraP2, band interpolation and Boltzmann transport, 4 runs (8 atoms): from 4 s (5 bands, 84 irreducible k-points) to 11 s (6 bands, 1,426 irreducible k-points) on 4 vCPUs (Intel Xeon), summing to 23 s.", "Together these used 43 vCPU-minutes."]}}